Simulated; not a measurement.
{"formula": "C7H7Br2N", "space_group": "P2_1/c", "property": "spin–orbit splittings at the band edges", "method": {"name": "r²SCAN with spin–orbit coupling", "program": "dft", "known_error": "In our tests on 11 semiconductors with no atom heavier than tellurium, r²SCAN's split-off energies were typically 5% under the measured ones (in Carrier and Wei, arXiv:cond-mat/0403409), while its gaps are usually too narrow, and its spin splittings have had only one test against measurement (Sakano et al., arXiv:1205.3005)."}, "notes": ["The bands, and so the gap, were made self-consistent with spin–orbit coupling, with no atom moved.", "The crystal has an inversion, which with time reversal keeps every level twofold, so no band's spins are split.", "Coordinates of k are in the reciprocal axes of the conventional cell.", "The remaining notes are on the crystal's structure and ground state.", "In a crystal of molecules, the gap in r²SCAN+rVV10 was typically 35 to 45% narrower than by G₀W₀ in our tests."], "structure": {"cell": {"a": 9.229, "b": 12.612, "c": 7.254, "beta": 110.53}, "sites": [["C", "4e", 0.0482, 0.1468, 0.3421], ["C", "4e", 0.0606, 0.6823, 0.6436], ["C", "4e", 0.074, 0.7076, 0.1476], ["C", "4e", 0.1789, 0.1982, 0.3352], ["C", "4e", 0.1823, 0.1912, 0.8386], ["C", "4e", 0.1878, 0.615, 0.6276], ["C", "4e", 0.3208, 0.1333, 0.8322], ["H", "4e", 0.0412, 0.0608, 0.3385], ["H", "4e", 0.1469, 0.5391, 0.5565], ["H", "4e", 0.1778, 0.6709, 0.1394], ["H", "4e", 0.2595, 0.6559, 0.5593], ["H", "4e", 0.2773, 0.1539, 0.3276], ["H", "4e", 0.2978, 0.0498, 0.7971], ["H", "4e", 0.3756, 0.1709, 0.7388], ["N", "4e", 0.0652, 0.1321, 0.8494], ["Br", "4e", 0.3348, 0.5775, 0.8937], ["Br", "4e", 0.484, 0.1351, 0.0983]], "relaxed_in": "r²SCAN+rVV10", "starting_structure": "a measured one from the Crystallography Open Database"}, "values": {"r²SCAN_gap_without_the_coupling_eV": 3.58, "r²SCAN_gap_with_the_coupling_eV": 3.56, "valence_top_at": "near k = (0.42, 0, −0.37)", "conduction_bottom_at": "near k = (0.56, 0, −0.27)", "valence_spin_splitting_meV": 0, "valence_spin_splitting_coefficient_α_eV_Å": 0, "conduction_spin_splitting_meV": 0, "conduction_spin_splitting_coefficient_α_eV_Å": 0}, "ground_state": {"method": "r²SCAN+rVV10", "program": "dft", "energy_above_hull_meV_per_atom": 240, "magnetic_order": "none"}, "notes_on_the_results": {"notes": ["Without the coupling, neither edge is a threefold level that lies clear of the other bands, so no split-off energy is given.", "The remaining notes are on the crystal's structure and ground state.", "Its volume ends 7% smaller than in the measured structure from which it began. The calculation leaves out thermal and zero-point expansion."]}, "run_times": {"this_property": ["r²SCAN single point, 2 runs (68 atoms): 8 s (12 k-points) and 20 s (48 k-points) on 16 vCPUs (Intel Xeon).", "r²SCAN single point with band energies, 3 runs (68 atoms, 12 k-points): from 19 s (bands at 48 k-points) to 24 s (bands at 47 k-points) on 16 vCPUs, summing to 65 s.", "r²SCAN+SOC single point with band energies (68 atoms, 12 k-points, with a search for the band edges over many further k-points): 57 s on 16 vCPUs (Intel Xeon).", "Together these used 40 vCPU-minutes."]}}